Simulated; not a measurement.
{"formula": "K2NaCrO4", "space_group": "I-4", "property": "band gap", "method": {"name": "HSE06, without phonons or spin–orbit coupling", "program": "dft", "known_error": "In our tests on 44 magnetic insulators of 3d metals, HSE06 missed the measured gap, mostly an edge of absorption, by 0.7 eV on average, and was usually too wide."}, "notes": ["Whether the gap is direct is judged in the zone of the magnetic cell, which is twice as large as the crystal's primitive cell and folds its bands.", "The remaining notes are on the crystal's structure and ground state.", "r²SCAN+U can choose the wrong magnetic order, or give one to a crystal that really has none."], "caution": "The crystal's structure or ground state is in some doubt; see the notes after the results.", "values": {"band_gap_eV": 2.49, "gap_type": "indirect", "least_direct_gap_eV": 2.67, "sizes_of_the_largest_moments_within_atomic_spheres_μB": {"Cr": 0.78}}, "structure": {"cell": {"a": 6.045, "c": 7.152}, "sites": [["K", "2a", 0, 0, 0], ["K", "2c", 0, 0.5, 0.25], ["Na", "2b", 0, 0, 0.5], ["Cr", "2d", 0, 0.5, 0.75], ["O", "8g", 0.1431, 0.3097, 0.6222]], "relaxed_in": "r²SCAN+U (U = 1 eV on Cr)", "starting_structure": "a calculated one from the Alexandria database"}, "ground_state": {"method": "r²SCAN+U", "program": "dft", "energy_above_hull_meV_per_atom": 25, "band_gap_eV": 0.69, "magnetic_order": "antiferromagnetic", "kind_of_order_is_decided_in_this_method": false}, "notes_on_the_results": {"notes": ["The remaining notes are on the crystal's structure and ground state.", "The magnetic order is undecided, since the lowest states are too close to rank with confidence.", "The gap depends on the order: in r²SCAN+U and on the same k-points, another state, with a net moment of 1.0 μB per formula unit, has a gap that is 0.16 eV narrower."]}, "run_times": {"this_property": ["HSE06 single point with band energies (16 atoms, 30 k-points, bands at 4 k-points, spin-polarised): 43 s on 16 vCPUs (AMD EPYC)."]}}